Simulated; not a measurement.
{"formula": "NbSe3", "space_group": "P2_1/m", "property": "phonon spectrum", "method": {"name": "harmonic phonons by finite displacements in r²SCAN+rVV10", "program": "The DFT code for the forces and phonopy 4.13 for the interpolation, with our own scripts for the force constants and sums", "known_error": "In our tests on crystals that r²SCAN makes metals without moments, the entropy at 298 K was typically 2% from the measured one and at worst 13% too low (13 crystals), the highest optical frequency at Γ, without any longitudinal shift, typically 4% and at worst 14% (14), and the zone's boundary wasn't tested."}, "notes": ["The force constants are from frozen waves at 8 distinct wavevectors, on a superlattice that is at least 6 Å across. The softest waves were calculated again with more k-points.", "The electrons are smeared by 0.15 eV, which weakens any anomaly that comes from the Fermi surface.", "The sums over the modes are given whether or not the crystal survives to each temperature, and leave out anharmonicity, thermal expansion and the electrons' part.", "The k-points can move a metal's low modes far: in our tests a denser mesh raised one by half in one metal, and made a large imaginary one real in another.", "An instability that the Fermi surface causes between the calculated wavevectors could be missed, as could a weak one to a uniform strain.", "The Debye temperature is that of a Debye spectrum with the same mean frequency, and can lie far from the usual one, which rests on the sound waves.", "The dispersion's lines are in the reciprocal axes of the conventional cell, and run from Γ up to the wave that doubles the primitive cell. A point with * is interpolated, which is least sure for the lowest branches, and can make a real mode imaginary. On a superlattice under 10 Å across, a low mode with * can be off by half or more, as one was in our test of HfVGe.", "Wavevectors q are in the reciprocal axes of the conventional cell."], "caution": "Some of these results are doubtful; see the notes after them.", "values": {"has_imaginary_modes": false, "highest_frequency_cm-1": 318, "optical_frequencies_at_gamma_cm-1": [41, 44, 46, 52, 54, 70, 73, 82, 83, 88, 91, 93, 102, 106, 107, 113, 115, 118, 120, 121, 128, 130, 131, 132, 135, 141, 141, 143, 145, 145, 149, 150, 152, 155, 155, 158, 159, 162, 164, 167, 181, 182, 186, 189, 201, 210, 211, 217, 217, 220, 226, 241, 241, 242, 245, 247, 247, 248, 253, 259, 262, 265, 268, 269, 272, 298, 303, 314, 315], "frequencies_at_zone_boundary_cm-1": {"q = (1/2, 0, 1/2)": [17, 20, 35, 43, 49, 50, 51, 52, 69, 75, 80, 81, 84, 91, 96, 101, 104, 104, 111, 114, 116, 120, 120, 128, 129, 132, 134, 138, 141, 142, 143, 145, 146, 146, 150, 150, 154, 155, 157, 160, 163, 163, 170, 180, 182, 187, 189, 201, 209, 212, 217, 219, 220, 226, 241, 241, 243, 246, 247, 248, 249, 251, 259, 262, 265, 266, 270, 272, 299, 303, 312, 318], "q = (0, 0, 1/2)": [19, 25, 25, 26, 42, 43, 56, 64, 65, 66, 81, 85, 87, 92, 92, 101, 106, 106, 114, 116, 118, 121, 122, 129, 130, 131, 134, 134, 140, 141, 144, 145, 145, 145, 151, 152, 153, 158, 159, 160, 162, 164, 173, 174, 183, 184, 191, 202, 210, 211, 216, 217, 221, 227, 241, 241, 242, 245, 247, 247, 249, 254, 259, 262, 265, 266, 270, 272, 298, 303, 314, 316], "q = (1/2, 0, 0)": [29, 29, 30, 32, 41, 49, 61, 64, 65, 67, 79, 82, 87, 92, 92, 95, 104, 105, 111, 115, 119, 120, 121, 129, 129, 132, 134, 137, 140, 141, 141, 143, 146, 146, 150, 151, 153, 158, 159, 159, 162, 163, 171, 173, 184, 185, 191, 202, 210, 211, 216, 218, 221, 226, 240, 241, 242, 245, 248, 248, 249, 251, 259, 261, 265, 268, 268, 272, 298, 302, 311, 318], "q = (1/2, 1/2, 0)": [78, 78, 84, 84, 98, 98, 102, 102, 111, 111, 115, 115, 119, 119, 129, 129, 130, 130, 132, 132, 137, 137, 139, 139, 148, 148, 155, 155, 158, 158, 160, 160, 165, 165, 168, 168, 171, 171, 180, 180, 182, 182, 191, 191, 195, 195, 199, 199, 204, 204, 206, 206, 216, 216, 220, 220, 224, 224, 234, 234, 240, 240, 245, 245, 255, 255, 258, 258, 266, 266, 283, 283], "q = (0, 1/2, 0)": [78, 78, 83, 83, 98, 98, 100, 100, 111, 111, 114, 114, 122, 122, 130, 130, 132, 132, 134, 134, 136, 136, 140, 140, 148, 148, 155, 155, 157, 157, 160, 160, 163, 163, 169, 169, 172, 172, 178, 178, 181, 181, 191, 191, 195, 195, 199, 199, 204, 204, 207, 207, 216, 216, 220, 220, 224, 224, 234, 234, 240, 240, 244, 244, 254, 254, 258, 258, 266, 266, 283, 283], "q = (0, 1/2, 1/2)": [78, 78, 82, 82, 97, 97, 101, 101, 111, 111, 113, 113, 122, 122, 130, 130, 132, 132, 134, 134, 137, 137, 140, 140, 146, 146, 155, 155, 158, 158, 160, 160, 164, 164, 169, 169, 170, 170, 179, 179, 181, 181, 191, 191, 194, 194, 199, 199, 204, 204, 206, 206, 217, 217, 220, 220, 224, 224, 234, 234, 240, 240, 244, 244, 255, 255, 258, 258, 266, 266, 283, 283], "q = (1/2, 1/2, 1/2)": [79, 79, 81, 81, 101, 101, 102, 102, 111, 111, 115, 115, 119, 119, 130, 130, 130, 130, 132, 132, 136, 136, 140, 140, 149, 149, 155, 155, 156, 156, 160, 160, 163, 163, 168, 168, 174, 174, 178, 178, 181, 181, 191, 191, 195, 195, 199, 199, 204, 204, 207, 207, 216, 216, 220, 220, 224, 224, 234, 234, 240, 240, 244, 244, 254, 254, 258, 258, 267, 267, 283, 283]}, "dispersion_cm-1": {"(ζ, 0, 0)": {"ζ = 0": [0, 0, 0, 41, 44, 46, 52, 54, 70, 73, 82, 83, 88, 91, 93, 102, 106, 107, 113, 115, 118, 121, 121, 128, 130, 131, 132, 135, 141, 141, 143, 145, 145, 149, 150, 152, 155, 155, 158, 159, 162, 164, 167, 181, 182, 186, 189, 201, 210, 211, 217, 217, 220, 226, 241, 241, 242, 245, 247, 247, 248, 253, 259, 262, 265, 268, 269, 272, 298, 303, 314, 315], "ζ = 1/4*": [17, 18, 26, 35, 38, 54, 56, 59, 66, 68, 80, 83, 88, 91, 96, 98, 105, 106, 112, 114, 119, 120, 121, 127, 129, 132, 134, 136, 140, 141, 143, 144, 145, 145, 150, 151, 154, 157, 158, 159, 163, 164, 169, 177, 182, 186, 190, 201, 210, 211, 217, 218, 221, 226, 241, 241, 242, 245, 247, 248, 248, 252, 259, 262, 265, 268, 269, 272, 298, 303, 312, 317], "ζ = 1/2": [29, 29, 30, 32, 41, 49, 61, 64, 65, 67, 79, 82, 87, 92, 92, 95, 104, 105, 111, 115, 119, 120, 121, 129, 129, 132, 134, 137, 140, 141, 141, 143, 146, 146, 150, 151, 153, 158, 159, 159, 162, 163, 171, 173, 184, 185, 191, 202, 210, 211, 216, 218, 221, 226, 240, 241, 242, 245, 248, 248, 249, 251, 259, 261, 265, 268, 268, 272, 298, 302, 311, 318]}, "(0, ζ, 0)": {"ζ = 0": [0, 0, 0, 41, 44, 46, 52, 54, 70, 73, 82, 83, 88, 91, 93, 102, 106, 107, 113, 115, 118, 121, 121, 128, 130, 131, 132, 135, 141, 141, 143, 145, 145, 149, 150, 152, 155, 155, 158, 159, 162, 164, 167, 181, 182, 186, 189, 201, 210, 211, 217, 217, 220, 226, 241, 241, 242, 245, 247, 247, 248, 253, 259, 262, 265, 268, 269, 272, 298, 303, 314, 315], "ζ = 1/4*": [54, 63, 68, 70, 73, 74, 86, 90, 92, 94, 95, 99, 102, 110, 111, 112, 112, 115, 117, 122, 127, 130, 130, 132, 135, 141, 148, 151, 152, 153, 158, 158, 162, 164, 166, 168, 169, 170, 172, 172, 174, 179, 180, 180, 187, 187, 190, 191, 195, 196, 202, 204, 217, 218, 229, 230, 234, 236, 245, 246, 255, 255, 256, 259, 259, 261, 262, 264, 277, 280, 294, 296], "ζ = 1/2": [78, 78, 83, 83, 98, 98, 100, 100, 111, 111, 114, 114, 122, 122, 130, 130, 132, 132, 134, 134, 136, 136, 140, 140, 148, 148, 155, 155, 157, 157, 160, 160, 163, 163, 169, 169, 172, 172, 178, 178, 181, 181, 191, 191, 195, 195, 199, 199, 204, 204, 207, 207, 216, 216, 220, 220, 224, 224, 234, 234, 240, 240, 244, 244, 254, 254, 258, 258, 266, 266, 283, 283]}, "(0, 0, ζ)": {"ζ = 0": [0, 0, 0, 41, 44, 46, 52, 54, 70, 73, 82, 83, 88, 91, 93, 102, 106, 107, 113, 115, 118, 121, 121, 128, 130, 131, 132, 135, 141, 141, 143, 145, 145, 149, 150, 152, 155, 155, 158, 159, 162, 164, 167, 181, 182, 186, 189, 201, 210, 211, 217, 217, 220, 226, 241, 241, 242, 245, 247, 247, 248, 253, 259, 262, 265, 268, 269, 272, 298, 303, 314, 315], "ζ = 1/4*": [10, 13, 21, 35, 37, 51, 53, 58, 69, 69, 81, 84, 88, 90, 94, 101, 106, 107, 114, 115, 118, 121, 121, 129, 130, 131, 133, 135, 140, 141, 143, 145, 145, 147, 150, 152, 154, 157, 158, 159, 163, 164, 168, 178, 183, 185, 190, 202, 210, 211, 216, 217, 220, 226, 241, 241, 242, 245, 247, 247, 248, 253, 259, 262, 265, 267, 270, 272, 298, 303, 314, 316], "ζ = 1/2": [19, 25, 25, 26, 42, 43, 56, 64, 65, 66, 81, 85, 87, 92, 92, 101, 106, 106, 114, 116, 118, 121, 122, 129, 130, 131, 134, 134, 140, 141, 144, 145, 145, 145, 151, 152, 153, 158, 159, 160, 162, 164, 173, 174, 183, 184, 191, 202, 210, 211, 216, 217, 221, 227, 241, 241, 242, 245, 247, 247, 249, 254, 259, 262, 265, 266, 270, 272, 298, 303, 314, 316]}}, "density_of_states": {"bin_width_cm-1": 20, "percent_of_modes": [0, 1, 2, 4, 8, 10, 10, 11, 12, 9, 6, 6, 10, 5, 3, 1]}, "mean_frequency_cm-1": 170, "mean_frequency_by_element_cm-1": {"Nb": 196, "Se": 161}, "debye_temperature_of_the_mean_frequency_K": 325, "widest_gap_cm-1": 0, "zero_point_energy_meV_per_atom": 31.6, "vibrational_free_energy_meV_per_atom": {"50 K": 31, "100 K": 28, "200 K": 9, "298 K": -20, "600 K": -152, "1000 K": -387}, "vibrational_entropy_J_per_K_mol_atoms": {"50 K": 3.0, "100 K": 10.7, "200 K": 23.9, "298 K": 33.0, "600 K": 49.8, "1000 K": 62.4}, "isochoric_heat_capacity_J_per_K_mol_atoms": {"50 K": 6.6, "100 K": 15.6, "200 K": 21.8, "298 K": 23.4, "600 K": 24.6, "1000 K": 24.8}, "isochoric_specific_heat_at_298_K_J_per_g_K": 0.284, "mean_on_site_force_constant_N_per_m": {"Nb": 240, "Se": 137}, "rms_displacement_along_one_axis_at_298_K_Å": {"Nb": 0.077, "Se": 0.087}, "rms_displacement_along_one_axis_at_0_K_Å": {"Nb": 0.035, "Se": 0.04}, "rms_displacement_by_axis_at_298_K_Å": {"Nb": {"a": 0.079, "b": 0.076, "c": 0.078}, "Se": {"a": 0.09, "b": 0.084, "c": 0.089}}}, "structure": {"cell": {"a": 10.087, "b": 3.495, "c": 15.586, "beta": 108.17}, "sites": [["Nb", "2e", 0.0351, 0.25, 0.3825], ["Nb", "2e", 0.3338, 0.25, 0.0389], ["Nb", "2e", 0.3886, 0.25, 0.7066], ["Se", "2e", 0.1235, 0.25, 0.5671], ["Se", "2e", 0.406, 0.25, 0.2241], ["Se", "2e", 0.4619, 0.25, 0.906], ["Se", "2e", 0.5807, 0.25, 0.4124], ["Se", "2e", 0.7551, 0.25, 0.586], ["Se", "2e", 0.7784, 0.25, 0.2518], ["Se", "2e", 0.8281, 0.25, 0.0754], ["Se", "2e", 0.8394, 0.25, 0.9254], ["Se", "2e", 0.934, 0.25, 0.7368]], "relaxed_in": "r²SCAN+rVV10", "starting_structure": "a measured one from the Crystallography Open Database"}, "ground_state": {"method": "r²SCAN+rVV10", "program": "dft", "energy_above_hull_meV_per_atom": 0, "magnetic_order": "none"}, "notes_on_the_results": {"notes": ["The zone's boundary is listed only where a wave doubles the cell. The softest mode there has 72% of its kinetic energy on Se and 28% on Nb, and moves the atoms mostly along b.", "The spectrum has no gap wider than 6 cm⁻¹.", "The displacements are rough, since they rest on long waves that slide layers, chains or molecules past one another."]}, "run_times": {"this_property": ["r²SCAN+rVV10 single point, 242 runs: from 31 s (24 atoms, 96 k-points) to 6.5 min (48 atoms, 48 k-points) on 16 vCPUs, summing to 8.7 h.", "phonopy, phonon spectrum and thermal properties from given force constants (24 atoms): 2 s on 4 vCPUs (Intel Xeon).", "phonopy, phonon density of states from given force constants (24 atoms): 2 s on 4 vCPUs (Intel Xeon).", "phonopy, phonon dispersion from given force constants (24 atoms): 2 s on 4 vCPUs (Intel Xeon).", "Together these used 140 vCPU-hours."]}}